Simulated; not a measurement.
{"formula": "K3CdH5", "space_group": "I4/mcm", "property": "band gap", "method": {"name": "HSE06, without phonons or spin–orbit coupling, but for the values that name the coupling", "program": "dft", "known_error": "In our tests on crystals other than halides to which it gave 4 to 6 eV, HSE06 missed 14 measured band gaps by 0.4 eV on average, nearly always too narrow, and 28 edges of absorption by as much, either way."}, "notes": ["HSE06's band edges were sought on its k-mesh, at points where the ground state's bands lie at or near their edges, and where its own levels pointed to a narrower gap. So a place that symmetry doesn't fix is usually taken from those bands, and is only rough.", "Coordinates of k are in the reciprocal axes of the conventional cell."], "values": {"band_gap_eV": 4.57, "gap_type": "indirect", "valence_top_at": "Γ", "conduction_bottom_at": "near k = (0.29, 0, 0)", "least_direct_gap_eV": 4.61, "least_direct_gap_at": "near k = (0.24, 0, 0)", "band_gap_with_spin_orbit_eV": 4.57}, "structure": {"cell": {"a": 7.592, "c": 11.686}, "sites": [["K", "4a", 0, 0, 0.25], ["K", "8h", 0.1798, 0.6798, 0], ["Cd", "4b", 0, 0.5, 0.25], ["H", "4c", 0, 0, 0], ["H", "16l", 0.1345, 0.6345, 0.3449]], "relaxed_in": "r²SCAN", "starting_structure": "a calculated one from the Alexandria database"}, "ground_state": {"method": "r²SCAN", "program": "dft", "energy_above_hull_meV_per_atom": 0, "band_gap_eV": 3.95, "magnetic_order": "none"}, "notes_on_the_results": {"notes": ["At their nearest, the two edges' k-points lie 0.24 Å⁻¹ apart.", "Spin–orbit coupling doesn't change the gap in r²SCAN on this structure, and so is taken not to change HSE06's."]}, "run_times": {"this_property": ["HSE06 single point with band energies (18 atoms, 16 k-points, bands at 4 k-points): 14 s on 16 vCPUs (Intel Xeon).", "r²SCAN+SOC single point with band energies (18 atoms, 3×3×3 k-mesh, with a search for the band edges over many further k-points): 14 s on 16 vCPUs (Intel Xeon).", "Together these used 7.5 vCPU-minutes.", "Of these, the runs added for a study of the band edges with spin–orbit coupling (methods run: r²SCAN+SOC) used 3.7 vCPU-minutes.", "A calculation may also rest on runs that weren't added for it."]}}